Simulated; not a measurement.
{"material": "amorphous Mg₀.₈Zr₀.₂O₁.₂ on 4H-SiC", "family": "amorphous insulators on GaN and silicon carbide", "design": {"channel": "4H-SiC", "host": "Mg", "guest": "Zr", "share": 0.2, "nitrogen": 0}, "what": "one cell of amorphous Mg₀.₈Zr₀.₂O₁.₂", "formula": "Mg44Zr11O66", "method": "Quenched from the melt with the learned potential PET-MAD, which also gave the vibrations, and relaxed with its cell in r²SCAN (our DFT code). The gap with vibrations is from one snapshot, so its difference from the gap at rest is noisy. A gap is at Γ. It passes over one filled level for every 20 anions, and up to as many empty ones that are spread over fewer than ten atoms. The optical permittivity is from r²SCAN in VASP.", "check_against_measurements": {"summary": "Barriers for holes were compared with 18 photoemission values from three groups, mostly of simple oxides on GaN. A change of insulator within one group's values was 0.63 eV off, against 1.03 eV for predicting no change, but among the metal oxides alone it was hardly better than predicting no change. Barriers for electrons failed the same check (1.6 eV off, no better than no change), and oxynitrides, the interface's own dipole and the other properties are unchecked.", "properties": {"barrier for holes": {"bar": "missed, with an error in a change of 0.63 eV, where 0.5 was allowed and predicting no change gives 1.03", "least_change_taken_as_resolved": "0.65 eV"}}, "failed": {"barrier for electrons": "an error in a change of 1.63 eV, against a bar of 0.50 and 1.60 for predicting no change"}}, "caveats": ["The hybrid's gaps of these glasses can miss those of real films by about 2 eV either way. Silica's is 9.9 eV against a measured 8.9 (Afanas'ev and Stesmans, 2000), and MgO's barriers on GaN are 2.3 eV for holes and 0.1 for electrons, against a measured 1.2 and 2.8 (Supardan and colleagues, 2019)."], "caution": "Some of these results are doubtful; see the notes after them.", "quench_ps": 14.7, "partly_crystallised": true, "density_g_cm3": 3.651, "optical_permittivity_zz": 3.26, "gap_ev": {"r2scan": 4.115, "hse06": 5.086, "dielectric_dependent_pbe0": 6.354, "dielectric_dependent_pbe0_with_vibrations": 6.012}, "cations": {"Mg": {"anions_around": 4.795, "median_bond_angstrom": 2.047}, "Zr": {"anions_around": 6.273, "median_bond_angstrom": 2.126}}, "largest_force_left_ev_angstrom": 0.021, "structure_from_learned_potential": {"lattice_angstrom": [[11.231, 0.0, 0.0], [0.0, 11.231, 0.0], [0.0, 0.0, 11.231]], "sites_fractional": [["Zr", 0.4958, 0.7519, 0.8351], ["Mg", 0.211, 0.2829, 0.3107], ["Mg", 0.2042, 0.8473, 0.5342], ["Mg", 0.8026, 0.7329, 0.8842], ["Mg", 0.2804, 0.672, 0.0389], ["O", 0.2523, 0.7162, 0.2177], ["O", 0.9689, 0.0703, 0.5209], ["O", 0.5522, 0.594, 0.9084], ["Zr", 0.9142, 0.9164, 0.423], ["Mg", 0.2124, 0.7839, 0.8041], ["O", 0.6842, 0.7072, 0.747], ["Mg", 0.7808, 0.4176, 0.0575], ["O", 0.3237, 0.1547, 0.3335], ["O", 0.7451, 0.9783, 0.1145], ["Mg", 0.9914, 0.3162, 0.1339], ["Mg", 0.3177, 0.6186, 0.6377], ["O", 0.0759, 0.8441, 0.4225], ["Mg", 0.4853, 0.8695, 0.5441], ["O", 0.5648, 0.953, 0.6859], ["Mg", 0.3257, 0.0351, 0.4512], ["O", 0.4847, 0.6606, 0.2836], ["O", 0.8007, 0.7881, 0.3412], ["O", 0.9781, 0.0654, 0.0103], ["Zr", 0.6811, 0.5264, 0.7812], ["O", 0.4568, 0.7203, 0.6584], ["O", 0.1573, 0.5721, 0.404], ["Mg", 0.7107, 0.2563, 0.7923], ["O", 0.3588, 0.3918, 0.3229], ["Mg", 0.8031, 0.1394, 0.5259], ["O", 0.9196, 0.5592, 0.4579], ["O", 0.1317, 0.496, 0.9439], ["Zr", 0.0098, 0.5435, 0.297], ["Mg", 0.0318, 0.2047, 0.911], ["O", 0.2585, 0.9711, 0.1784], ["O", 0.0906, 0.202, 0.7489], ["O", 0.3667, 0.5274, 0.1041], ["O", 0.3466, 0.8585, 0.4381], ["O", 0.6059, 0.4357, 0.0981], ["Mg", 0.8843, 0.0818, 0.1759], ["Mg", 0.4106, 0.103, 0.1925], ["O", 0.2809, 0.436, 0.672], ["Zr", 0.9622, 0.4933, 0.8482], ["Mg", 0.2547, 0.4955, 0.828], ["Mg", 0.5475, 0.0221, 0.8564], ["Mg", 0.6309, 0.0306, 0.3478], ["Zr", 0.2411, 0.3927, 0.0619], ["Mg", 0.8716, 0.4329, 0.5794], ["Mg", 0.2828, 0.0369, 0.7653], ["Mg", 0.4142, 0.32, 0.7352], ["O", 0.8839, 0.7915, 0.5692], ["O", 0.9517, 0.6665, 0.8055], ["Zr", 0.7618, 0.2919, 0.3034], ["O", 0.8393, 0.9144, 0.7753], ["Mg", 0.3665, 0.1871, 0.9495], ["O", 0.7934, 0.5513, 0.9278], ["O", 0.0435, 0.1883, 0.2525], ["Mg", 0.042, 0.916, 0.9403], ["Mg", 0.6533, 0.1365, 0.0819], ["O", 0.5745, 0.3784, 0.8014], ["O", 0.8155, 0.4022, 0.7493], ["O", 0.9629, 0.9324, 0.2373], ["O", 0.6831, 0.21, 0.6281], ["Mg", 0.4976, 0.3542, 0.2091], ["Mg", 0.3211, 0.3933, 0.5038], ["O", 0.6111, 0.3536, 0.3759], ["Mg", 0.5888, 0.8826, 0.0855], ["Mg", 0.4976, 0.4353, 0.958], ["O", 0.3459, 0.3647, 0.8997], ["O", 0.3207, 0.6507, 0.8454], ["O", 0.236, 0.0662, 0.9409], ["O", 0.4744, 0.044, 0.0294], ["Zr", 0.722, 0.8708, 0.6516], ["O", 0.8634, 0.3015, 0.4627], ["Mg", 0.6234, 0.7672, 0.313], ["O", 0.7935, 0.239, 0.1315], ["Mg", 0.5293, 0.1222, 0.6276], ["Mg", 0.1148, 0.8224, 0.2499], ["O", 0.9885, 0.6893, 0.2034], ["Zr", 0.3196, 0.9242, 0.0124], ["Zr", 0.8453, 0.8057, 0.1589], ["O", 0.3872, 0.5597, 0.488], ["O", 0.6246, 0.8668, 0.9109], ["Mg", 0.1319, 0.333, 0.6472], ["O", 0.5023, 0.0574, 0.4704], ["Mg", 0.7895, 0.6736, 0.4816], ["Mg", 0.474, 0.2222, 0.3993], ["O", 0.0953, 0.9193, 0.771], ["Mg", 0.0151, 0.2101, 0.4246], ["O", 0.877, 0.4299, 0.2259], ["Mg", 0.5423, 0.6196, 0.1079], ["O", 0.7936, 0.1147, 0.3385], ["O", 0.7459, 0.9746, 0.5076], ["O", 0.3723, 0.2662, 0.1081], ["O", 0.929, 0.3536, 0.9669], ["Mg", 0.1307, 0.0952, 0.1206], ["O", 0.3655, 0.8913, 0.8296], ["O", 0.4277, 0.1462, 0.7826], ["Mg", 0.5409, 0.6213, 0.536], ["O", 0.0257, 0.4688, 0.6718], ["O", 0.1357, 0.2533, 0.0427], ["O", 0.435, 0.7775, 0.0414], ["O", 0.454, 0.2899, 0.5643], ["Mg", 0.9774, 0.8078, 0.7129], ["O", 0.156, 0.303, 0.4778], ["O", 0.6811, 0.518, 0.5843], ["O", 0.6284, 0.7616, 0.4943], ["Mg", 0.0746, 0.0572, 0.6575], ["O", 0.5375, 0.912, 0.256], ["O", 0.8957, 0.8301, 0.9906], ["Mg", 0.0661, 0.6027, 0.5554], ["O", 0.6813, 0.7307, 0.1388], ["Zr", 0.3269, 0.5736, 0.3128], ["O", 0.17, 0.7141, 0.6426], ["Mg", 0.3838, 0.8278, 0.2707], ["O", 0.1793, 0.8109, 0.9832], ["Mg", 0.6179, 0.3559, 0.5511], ["Mg", 0.798, 0.985, 0.9373], ["O", 0.1306, 0.4281, 0.2085], ["O", 0.2361, 0.0134, 0.5979], ["O", 0.5683, 0.1782, 0.2386], ["O", 0.6882, 0.1261, 0.9046]]}, "structure_after_r2scan": {"lattice_angstrom": [[11.155, 0.19, -0.105], [0.19, 11.294, 0.072], [-0.105, 0.072, 11.299]], "sites_fractional": [["Zr", 0.4946, 0.7501, 0.8339], ["Mg", 0.2061, 0.289, 0.3099], ["Mg", 0.201, 0.8473, 0.5296], ["Mg", 0.8083, 0.727, 0.8776], ["Mg", 0.2795, 0.6788, 0.0373], ["O", 0.2433, 0.7149, 0.2181], ["O", 0.9672, 0.0716, 0.5269], ["O", 0.5464, 0.5899, 0.9105], ["Zr", 0.9073, 0.9309, 0.4174], ["Mg", 0.2144, 0.795, 0.7991], ["O", 0.6766, 0.703, 0.7487], ["Mg", 0.7859, 0.4185, 0.0632], ["O", 0.3142, 0.1517, 0.3168], ["O", 0.7414, 0.9772, 0.1095], ["Mg", 0.0033, 0.3144, 0.1371], ["Mg", 0.3169, 0.6231, 0.6297], ["O", 0.0697, 0.8514, 0.4218], ["Mg", 0.4769, 0.8725, 0.5438], ["O", 0.5626, 0.9529, 0.6815], ["Mg", 0.3167, 0.0373, 0.445], ["O", 0.4807, 0.6653, 0.2798], ["O", 0.791, 0.8082, 0.3381], ["O", 0.006, 0.0644, 0.0268], ["Zr", 0.6772, 0.521, 0.7879], ["O", 0.4515, 0.7247, 0.6555], ["O", 0.1591, 0.564, 0.4089], ["Mg", 0.7098, 0.2518, 0.7946], ["O", 0.3613, 0.3881, 0.3205], ["Mg", 0.8016, 0.1414, 0.5333], ["O", 0.9173, 0.5572, 0.462], ["O", 0.1345, 0.4955, 0.9435], ["Zr", 0.009, 0.5346, 0.3024], ["Mg", 0.0888, 0.1785, 0.922], ["O", 0.2723, 0.9673, 0.1739], ["O", 0.1183, 0.1912, 0.7489], ["O", 0.3634, 0.5331, 0.1073], ["O", 0.3415, 0.8603, 0.4322], ["O", 0.6143, 0.4467, 0.1064], ["Mg", 0.8845, 0.0795, 0.1629], ["Mg", 0.4246, 0.0787, 0.2004], ["O", 0.2788, 0.4479, 0.6662], ["Zr", 0.9615, 0.4849, 0.8522], ["Mg", 0.2508, 0.5066, 0.8231], ["Mg", 0.5409, 0.0192, 0.8493], ["Mg", 0.6303, 0.0308, 0.3542], ["Zr", 0.2499, 0.3969, 0.0592], ["Mg", 0.8638, 0.4317, 0.5844], ["Mg", 0.2854, 0.057, 0.7565], ["Mg", 0.4167, 0.3273, 0.7338], ["O", 0.8824, 0.7984, 0.5638], ["O", 0.9518, 0.6582, 0.7991], ["Zr", 0.7675, 0.2844, 0.3023], ["O", 0.8307, 0.9, 0.7752], ["Mg", 0.3796, 0.1923, 0.9467], ["O", 0.7949, 0.5501, 0.9291], ["O", 0.0402, 0.193, 0.2654], ["Mg", 0.0328, 0.9128, 0.9438], ["Mg", 0.6472, 0.136, 0.0785], ["O", 0.5746, 0.375, 0.8134], ["O", 0.8156, 0.3958, 0.7573], ["O", 0.9614, 0.9304, 0.2328], ["O", 0.6802, 0.2113, 0.6304], ["Mg", 0.5115, 0.3559, 0.2119], ["Mg", 0.3164, 0.4032, 0.5006], ["O", 0.6158, 0.3493, 0.372], ["Mg", 0.5812, 0.8842, 0.0838], ["Mg", 0.4966, 0.4259, 0.9697], ["O", 0.3378, 0.3691, 0.8901], ["O", 0.3191, 0.658, 0.8447], ["O", 0.2464, 0.0808, 0.9285], ["O", 0.476, 0.0438, 0.028], ["Zr", 0.7185, 0.8653, 0.6454], ["O", 0.8606, 0.2989, 0.4682], ["Mg", 0.6147, 0.772, 0.3107], ["O", 0.7877, 0.2357, 0.1293], ["Mg", 0.5286, 0.1248, 0.6231], ["Mg", 0.0996, 0.8071, 0.2583], ["O", 0.9763, 0.6828, 0.2139], ["Zr", 0.3172, 0.9315, 0.003], ["Zr", 0.8382, 0.8083, 0.1583], ["O", 0.3922, 0.5626, 0.4833], ["O", 0.6196, 0.8653, 0.9118], ["Mg", 0.1393, 0.3295, 0.6499], ["O", 0.4924, 0.061, 0.4681], ["Mg", 0.7991, 0.6869, 0.468], ["Mg", 0.4615, 0.226, 0.3932], ["O", 0.083, 0.9183, 0.7741], ["Mg", 0.0166, 0.2119, 0.4348], ["O", 0.8804, 0.4211, 0.2325], ["Mg", 0.5437, 0.6209, 0.1067], ["O", 0.8027, 0.1055, 0.338], ["O", 0.7383, 0.9821, 0.5091], ["O", 0.4137, 0.2927, 0.0822], ["O", 0.9398, 0.3577, 0.9793], ["Mg", 0.138, 0.0904, 0.1586], ["O", 0.3669, 0.8991, 0.8244], ["O", 0.4321, 0.1526, 0.7765], ["Mg", 0.5438, 0.624, 0.5398], ["O", 0.0238, 0.4581, 0.6756], ["O", 0.1636, 0.2457, 0.0705], ["O", 0.4321, 0.7812, 0.0409], ["O", 0.4501, 0.2938, 0.5606], ["Mg", 0.9793, 0.8003, 0.7081], ["O", 0.159, 0.3036, 0.4795], ["O", 0.6723, 0.5084, 0.5948], ["O", 0.6289, 0.7608, 0.4924], ["Mg", 0.074, 0.0514, 0.6606], ["O", 0.5282, 0.9201, 0.2541], ["O", 0.8904, 0.8271, 0.9907], ["Mg", 0.0671, 0.5907, 0.5621], ["O", 0.6763, 0.7337, 0.1426], ["Zr", 0.329, 0.5742, 0.308], ["O", 0.1632, 0.7163, 0.6401], ["Mg", 0.3731, 0.8302, 0.2642], ["O", 0.1809, 0.8189, 0.9787], ["Mg", 0.6139, 0.3545, 0.5447], ["Mg", 0.7727, 0.9664, 0.9295], ["O", 0.1327, 0.4316, 0.2079], ["O", 0.2351, 0.0084, 0.5957], ["O", 0.5694, 0.1726, 0.2431], ["O", 0.6819, 0.1193, 0.9014]]}, "notes_on_the_results": {"known_limit": "Against 12 measured cases on GaN and SiC, ten of this method's conduction edges were within about 0.8 eV, as often high as low. MgO's was about 3 eV too low, and that of an oxide of Al and Ti 1.5 eV too high. So a change in the barrier for electrons between insulators was no better than predicting none. "}, "run_times": ["r²SCAN and HSE06 on the channel's crystal in our DFT code (8 atoms): 8 s on 16 vCPUs (Intel Xeon).", "melt, quench and vibrations of the glass with PET-MAD, 6 runs (121 atoms): 2,193 to 2,512 s each on 4 vCPUs (AMD EPYC).", "r²SCAN relaxation of the glass in our DFT code, 6 runs (121 atoms): 112 to 251 s each on 16 vCPUs (AMD EPYC, Intel Xeon).", "levels of the glass in our DFT code, once with HSE06 and twice with dielectric-dependent PBE0, 6 runs (121 atoms): 283 to 977 s each on 16 vCPUs (AMD EPYC, Intel Xeon).", "melt and quench of the insulator on the channel with PET-MAD, 10 runs (290 atoms): 828 to 1,618 s each on 16 vCPUs (AMD EPYC, Intel Xeon).", "r²SCAN relaxation of the stack in our DFT code, 10 runs (386 atoms): 156 to 354 s each on 16 vCPUs (AMD EPYC, Intel Xeon)."]}